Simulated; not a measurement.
{"material": "amorphous SiO₂/largely crystalline HfO₂ with an oxide layer of Sm, at 3.6×10¹⁴ cations/cm²", "family": "thinner and thicker dipole layers between amorphous silica and largely crystalline hafnia", "design": {"dopant": "Sm", "codopant": null, "share": 50, "cations": 4}, "added_cations_1e14_per_cm2": {"Sm": 3.63}, "method": "Learned potentials made this structure. NEP89 quenched the two films, and PET-MAD relaxed them, and then, with every mass set to 25 u, melted the middle of the stack at 5000 K, held it at 3200 K for 4.5 ps, cooled it to 1400 K in 9 ps and then to 100 K, and relaxed it. r²SCAN in our DFT code at 500 eV (PAW, Γ point, dipole correction) then relaxed it for up to 12 steps, towards 0.12 eV/Å. Atoms tagged 0 stayed where the potentials put them, and those tagged 2 moved as one body. The undoped stacks' and crystalline oxides' values were calculated beforehand in our DFT code, with the same PAW files. A threshold shift is the vacuum step of a blank, which is the same stack with a layer of HfO₂, less this stack's. The learned potential is poor for open 4f shells, so it melted Y in place of Sm, and only the DFT relaxation tells the two apart. There Sm is trivalent, with its 4f electrons held in the core, so their levels are left out of the gap. The blank's layer has as many cations as this one. What HSE06 adds to the blank is taken from a blank with eight. No cell was tested for whether bonds still join the silica to the hafnia.", "check_against_measurements": "At this dose the method failed its check. With La, Al and Y, mean shifts from the blank were 0.165 V off, where predicting no shift gives 0.166, though the three came out in the measured order. From the stack with no layer, which wasn't the check's zero, they were 0.05 V off. The measured values were interpolated or scaled from other doses, and the other elements and quantities are unchecked at this one. No measured shift was compared for Sm.", "limits": "There is no silicon channel, gate metal or fixed charge, and the layer was put at the interface by hand. The potentials have no explicit long-range electrostatics. PET-MAD's energies favour large dipoles more than r²SCAN's do, so it probably exaggerates differences between layers. The slab's free faces can set its gap. The melt's height is fixed by an assumed volume for each oxide, which the added thickness mostly repeats.", "note": "This is one small glass. Its step scatters from glass to glass by 0.6 to 1.2 V, depending on the layer, so only the mean of many is a prediction. A state's shares are as our DFT code divides it among the atoms, and another division would give other shares.", "caution": "Some of these results are doubtful; see the notes after them.", "zero_of_the_shifts": "The blank only adds HfO₂ to HfO₂, which should shift nothing, yet its vacuum step lies 0.21 ± 0.05 V from that of the stack with no layer, for an unknown cause. So the zero of these shifts is unsure by about that much, and those from the blank were mostly more negative than the measured ones.", "threshold_shift_of_all_cells_V": {"mean": -0.344, "standard_error": 0.074, "cells": 128, "mean_from_the_stack_with_no_layer": -0.13}, "r2SCAN": {"vacuum_step_hafnia_less_silica_eV": -0.983, "slab_gap_eV": 4.411, "highest_filled_state_shares": {"O": 0.96, "Si": 0.0, "Hf": 0.04, "Sm": 0.0}, "lowest_empty_state_shares": {"O": 0.39, "Si": 0.0, "Hf": 0.61, "Sm": 0.0}, "threshold_shift_V": -0.136, "largest_force_left_eV_per_angstrom": 0.096, "dopants": {"Sm": {"effective_coordination_number": 5.35, "oxygen_bond_angstrom": 2.323, "share_of_its_oxygens_on_Si": 0.32, "share_of_its_oxygens_on_Hf": 0.74}}, "Si_O_Si_bridges": 45, "oxygens_on_one_Si": 6, "O_O_bonds": 0}, "HSE06_on_that_structure": {"vacuum_step_hafnia_less_silica_eV": -1.091, "slab_gap_eV": 5.468}, "structure_from_the_learned_potentials": {"cell_angstrom": [10.5, 10.5, 28.0], "elements": "O O O O Si O O Si O O O Si O O Si O O Si O O O O O O O O O O Si O Si O Si O O Si O Si O O O O Si O Si O O Si O O Si Si Si O O Si O O O O O Si Si O Si Si O Si Si Si O O O O O O O O O O O Hf Hf O Hf Hf O O O O O O O O O O O O O Hf O Hf O Hf O O O Hf O O O O Hf O O O O O Hf O Hf O Hf Hf Hf Hf Hf Hf Hf Hf O O O Hf Hf O O Hf O O O Hf O Hf Sm O O O Sm Sm O O O Sm", "tags": "1011110101001111001100110100100110001000100101010101011100000001010010011121111122212121112221212222221212111222111122121121111121221222222211121111111111", "positions_angstrom": [[1.247, 2.068, 9.739], [8.316, 8.392, 5.442], [6.361, 4.97, 14.046], [1.983, 0.777, 11.874], [1.672, 2.277, 11.286], [9.159, 4.806, 12.245], [6.318, 6.711, 5.264], [4.276, 3.491, 10.336], [1.421, 1.264, 5.518], [6.165, 0.835, 10.487], [6.534, 1.057, 5.942], [5.37, 5.598, 5.955], [3.835, 10.076, 10.06], [4.208, 4.884, 9.509], [8.946, 9.021, 11.516], [0.337, 2.84, 12.025], [9.181, 1.003, 5.584], [1.27, 0.757, 8.814], [7.915, 9.444, 12.676], [8.163, 2.387, 11.686], [0.269, 9.429, 5.718], [5.67, 9.144, 5.75], [9.505, 7.543, 12.076], [3.518, 7.427, 9.304], [2.613, 5.385, 7.558], [7.152, 6.544, 12.076], [7.86, 4.992, 8.12], [8.038, 2.604, 7.3], [6.727, 6.483, 13.677], [3.978, 0.631, 5.718], [2.709, 4.539, 6.174], [8.986, 6.182, 10.027], [3.696, 8.503, 10.57], [3.137, 3.019, 6.472], [5.168, 0.045, 8.016], [8.206, 8.943, 8.342], [1.094, 9.934, 9.674], [0.126, 0.5, 6.101], [1.202, 4.577, 5.582], [2.591, 0.856, 7.888], [3.782, 8.821, 16.999], [9.595, 8.329, 7.764], [6.825, 8.054, 6.025], [4.901, 8.306, 11.565], [2.78, 1.459, 6.387], [4.294, 2.186, 9.351], [8.992, 4.563, 5.78], [8.664, 6.215, 11.614], [10.44, 6.802, 5.79], [5.653, 3.325, 11.216], [10.389, 5.257, 6.263], [1.335, 9.889, 11.281], [3.793, 6.082, 8.399], [10.319, 9.843, 11.874], [9.498, 3.657, 9.88], [6.555, 2.009, 11.613], [3.939, 5.173, 5.286], [8.042, 10.459, 7.777], [7.034, 8.044, 7.654], [0.086, 0.824, 7.713], [4.993, 6.322, 7.356], [9.786, 8.22, 6.148], [7.77, 4.099, 6.77], [8.374, 9.013, 9.988], [9.235, 4.966, 8.989], [4.871, 0.667, 9.466], [6.305, 4.276, 6.112], [5.329, 0.082, 6.393], [9.415, 3.39, 11.475], [7.97, 1.132, 6.665], [10.423, 5.112, 7.897], [2.286, 8.602, 11.473], [6.743, 3.618, 18.84], [0.486, 7.572, 15.492], [5.741, 7.01, 22.682], [9.314, 6.976, 19.114], [6.573, 5.282, 17.003], [6.788, 6.96, 18.892], [3.657, 0.054, 19.065], [3.997, 5.079, 17.112], [8.503, 1.758, 20.92], [1.783, 8.755, 22.308], [4.37, 0.006, 21.209], [9.077, 8.568, 17.075], [9.617, 3.508, 21.209], [7.854, 5.32, 18.741], [5.782, 5.253, 20.726], [6.144, 1.337, 17.949], [9.461, 0.002, 15.24], [9.081, 5.354, 17.101], [8.183, 7.004, 22.735], [2.931, 0.006, 22.733], [3.254, 5.256, 20.921], [1.578, 6.983, 18.56], [0.49, 7.008, 22.68], [4.012, 3.406, 19.089], [5.741, 3.506, 22.684], [0.533, 8.754, 20.724], [2.931, 3.506, 22.736], [1.783, 5.256, 22.308], [8.182, 0.005, 22.733], [7.035, 8.755, 22.31], [1.097, 9.527, 17.905], [1.783, 1.754, 22.309], [1.518, 3.506, 18.801], [0.531, 5.256, 20.722], [8.912, 10.485, 19.062], [0.058, 6.893, 17.249], [3.997, 7.008, 19.082], [3.254, 1.757, 20.92], [8.505, 8.755, 20.92], [8.503, 5.257, 20.918], [7.935, 8.6, 18.737], [6.573, 3.016, 15.825], [8.165, 6.588, 14.564], [1.094, 5.082, 16.987], [8.182, 3.507, 22.736], [5.781, 1.748, 20.727], [2.6, 5.196, 18.524], [0.531, 1.747, 20.724], [5.301, 3.459, 17.358], [6.35, 9.138, 17.669], [7.034, 1.754, 22.311], [5.022, 0.0, 16.958], [2.702, 8.71, 18.687], [10.398, 3.444, 17.256], [2.646, 1.859, 18.562], [7.792, 4.676, 15.469], [4.368, 3.507, 21.213], [7.774, 1.872, 18.871], [2.931, 7.006, 22.734], [5.782, 8.754, 20.726], [0.939, 1.636, 17.267], [9.62, 0.007, 21.207], [7.034, 5.256, 22.311], [3.254, 8.756, 20.919], [0.491, 3.508, 22.678], [4.369, 7.008, 21.21], [5.741, 0.007, 22.682], [0.49, 0.006, 22.68], [9.277, 3.507, 19.042], [10.07, 0.056, 17.154], [5.954, 0.004, 15.24], [9.62, 7.007, 21.207], [9.399, 8.423, 14.511], [8.792, 1.717, 17.187], [5.819, 7.673, 14.246], [3.848, 1.868, 16.959], [7.723, 1.426, 14.943], [5.251, 7.084, 17.256], [2.958, 3.271, 11.321], [9.315, 3.387, 15.37], [6.311, 1.338, 13.044], [5.769, 9.551, 13.11]]}, "structure_after_r2SCAN": {"cell_angstrom": [10.5, 10.5, 28.0], "elements": "O O O O Si O O Si O O O Si O O Si O O Si O O O O O O O O O O Si O Si O Si O O Si O Si O O O O Si O Si O O Si O O Si Si Si O O Si O O O O O Si Si O Si Si O Si Si Si O O O O O O O O O O O Hf Hf O Hf Hf O O O O O O O O O O O O O Hf O Hf O Hf O O O Hf O O O O Hf O O O O O Hf O Hf O Hf Hf Hf Hf Hf Hf Hf Hf O O O Hf Hf O O Hf O O O Hf O Hf Sm O O O Sm Sm O O O Sm", "tags": "1011110101001111001100110100100110001000100101010101011100000001010010011121111122212121112221212222221212111222111122121121111121221222222211121111111111", "positions_angstrom": [[1.224, 2.059, 9.744], [8.316, 8.392, 5.442], [6.29, 4.662, 13.865], [1.974, 0.77, 11.865], [1.655, 2.275, 11.29], [9.142, 4.792, 12.233], [6.318, 6.711, 5.264], [4.25, 3.49, 10.343], [1.421, 1.264, 5.518], [6.264, 0.9, 10.331], [6.534, 1.057, 5.942], [5.37, 5.598, 5.955], [3.959, 10.036, 10.152], [4.195, 4.889, 9.516], [8.927, 9.018, 11.511], [0.307, 2.816, 12.019], [9.181, 1.003, 5.584], [1.27, 0.757, 8.814], [7.894, 9.449, 12.662], [8.129, 2.365, 11.756], [0.269, 9.429, 5.718], [5.67, 9.144, 5.75], [9.45, 7.51, 12.045], [3.422, 7.448, 9.208], [2.613, 5.385, 7.558], [7.108, 6.464, 12.055], [7.86, 4.992, 8.12], [8.038, 2.604, 7.3], [6.631, 6.205, 13.628], [3.978, 0.631, 5.718], [2.709, 4.539, 6.174], [8.974, 6.184, 10.009], [3.674, 8.431, 10.519], [3.137, 3.019, 6.472], [5.168, 0.045, 8.016], [8.206, 8.943, 8.342], [1.151, 9.922, 9.659], [0.126, 0.5, 6.101], [1.202, 4.577, 5.582], [2.591, 0.856, 7.888], [3.656, 8.457, 16.82], [9.595, 8.329, 7.764], [6.825, 8.054, 6.025], [4.857, 7.976, 11.438], [2.78, 1.459, 6.387], [4.235, 2.162, 9.381], [8.992, 4.563, 5.78], [8.62, 6.178, 11.582], [10.44, 6.802, 5.79], [5.636, 3.313, 11.197], [10.389, 5.257, 6.263], [1.341, 9.88, 11.27], [3.793, 6.082, 8.399], [10.318, 9.81, 11.828], [9.45, 3.648, 9.888], [6.519, 1.978, 11.57], [3.939, 5.173, 5.286], [8.042, 10.459, 7.777], [7.034, 8.044, 7.654], [0.086, 0.824, 7.713], [4.993, 6.322, 7.356], [9.786, 8.22, 6.148], [7.77, 4.099, 6.77], [8.349, 9.0, 9.986], [9.235, 4.966, 8.989], [4.893, 0.673, 9.46], [6.305, 4.276, 6.112], [5.329, 0.082, 6.393], [9.382, 3.365, 11.485], [7.97, 1.132, 6.665], [10.423, 5.112, 7.897], [2.3, 8.601, 11.468], [6.638, 3.183, 18.712], [0.546, 7.108, 15.458], [5.614, 6.56, 22.525], [9.197, 6.526, 18.962], [6.484, 4.805, 16.859], [6.679, 6.541, 18.669], [3.626, -0.378, 18.919], [3.89, 4.605, 16.931], [8.376, 1.308, 20.762], [1.656, 8.305, 22.151], [4.243, -0.444, 21.052], [9.037, 8.154, 16.939], [9.49, 3.058, 21.052], [7.726, 4.884, 18.596], [5.654, 4.803, 20.569], [6.041, 0.967, 17.783], [9.576, -0.359, 15.158], [8.985, 4.878, 16.962], [8.056, 6.554, 22.577], [2.804, -0.444, 22.576], [3.127, 4.806, 20.764], [1.49, 6.561, 18.424], [0.363, 6.558, 22.523], [3.907, 2.961, 18.93], [5.614, 3.056, 22.527], [0.406, 8.304, 20.566], [2.804, 3.056, 22.579], [1.656, 4.806, 22.151], [8.055, -0.445, 22.575], [6.908, 8.305, 22.152], [1.053, 9.211, 17.883], [1.656, 1.304, 22.151], [1.421, 3.065, 18.662], [0.404, 4.806, 20.565], [8.789, 10.057, 18.917], [-0.03, 6.406, 17.158], [3.904, 6.559, 18.898], [3.127, 1.307, 20.763], [8.378, 8.305, 20.762], [8.376, 4.807, 20.761], [7.833, 8.165, 18.573], [6.499, 2.617, 15.639], [8.031, 6.272, 14.556], [1.013, 4.638, 16.867], [8.055, 3.057, 22.579], [5.654, 1.298, 20.569], [2.535, 4.754, 18.372], [0.404, 1.297, 20.567], [5.22, 3.002, 17.193], [6.28, 8.763, 17.504], [6.907, 1.304, 22.153], [4.929, -0.391, 16.818], [2.646, 8.278, 18.542], [10.313, 3.015, 17.14], [2.548, 1.409, 18.414], [7.694, 4.268, 15.315], [4.241, 3.057, 21.055], [7.674, 1.451, 18.721], [2.804, 6.555, 22.577], [5.655, 8.304, 20.569], [0.86, 1.235, 17.116], [9.493, -0.443, 21.05], [6.907, 4.806, 22.153], [3.127, 8.306, 20.762], [0.364, 3.058, 22.521], [4.242, 6.558, 21.052], [5.614, -0.443, 22.525], [0.363, -0.444, 22.523], [9.174, 3.07, 18.906], [10.013, -0.336, 17.091], [5.875, -0.322, 15.118], [9.492, 6.556, 21.05], [9.459, 8.048, 14.468], [8.722, 1.33, 17.046], [5.677, 7.345, 14.232], [3.732, 1.43, 16.803], [7.802, 1.063, 14.686], [5.149, 6.67, 16.922], [2.924, 3.285, 11.319], [9.225, 2.989, 15.155], [6.169, 1.189, 12.904], [5.653, 9.33, 13.011]]}, "notes_on_the_results": {"known_limit": "Where our DFT code holds a lanthanide's 4f shell in the core, it uses pslibrary's PAW files with an added f projector. That projector was set by agreement with VASP, so a repeat in VASP isn't wholly independent. "}, "run_times": ["melt and quench of 2 cells with the learned potential PET-MAD, 64 runs (154 atoms): 2,962 to 6,970 s each on 4 vCPUs (AMD EPYC).", "r²SCAN relaxation in our DFT code, 128 runs (154 atoms): 125 to 928 s each on 16 vCPUs (AMD EPYC, Intel Xeon).", "HSE06 single point in our DFT code, 4 runs (154 atoms): 391 to 704 s each on 16 vCPUs (AMD EPYC, Intel Xeon)."]}